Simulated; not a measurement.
{"formula": "Sc2FeC2", "space_group": "C2/m", "property": "magnetic moments under pressure", "method": {"name": "r²SCAN, from cells of slightly less and more volume with the shape and atoms relaxed, at 0 K", "program": "dft", "known_error": "In our tests of r²SCAN on three strongly magnetic metals, the net moment's fall with pressure was within 12% of the measured one in two of them, but three times too small in YFe₂, and in 29 crystals whose d ln m/d ln V was 1 or more, another meta-GGA found no magnetic order in half, and typically differed by a factor of two in the rest."}, "notes": ["The remaining notes are on the crystal's structure and ground state.", "r²SCAN puts the magnetic metals Cr, Fe and Co too low in energy beside many of their compounds, so one that has been made can seem unstable, most of all where that element is among its competing phases.", "r²SCAN can give a metal moments that are too large, or that the real one lacks, and can choose the wrong order."], "values": {"log_moment_slope_with_log_volume": 1.23, "hydrostatic_bulk_modulus_GPa": 121}, "structure": {"cell": {"a": 10.267, "b": 4.668, "c": 6.364, "beta": 118.68}, "sites": [["Sc", "4i", 0.0328, 0, 0.2639], ["Sc", "4i", 0.3232, 0, 0.9026], ["Fe", "4i", 0.3663, 0, 0.3752], ["C", "4i", 0.1779, 0, 0.0981], ["C", "4i", 0.4825, 0, 0.7128]], "relaxed_in": "r²SCAN", "starting_structure": "a calculated one, made by putting other elements into a structure from the Materials Project or the Crystallography Open Database and relaxing it with the learned potential PET-OMat"}, "ground_state": {"method": "r²SCAN", "program": "dft", "energy_above_hull_meV_per_atom": 32, "magnetic_order": "antiferromagnetic"}, "notes_on_the_results": {"notes": ["With 2% less and more volume (steps of 0.02 in ln V), and the shape and atoms relaxed, in the same magnetic order, the pressure changes by +2.52 and −2.31 GPa, which is a bulk modulus of 121 GPa. Each 1% of volume changes a by 0.35%, b by 0.25% and c by 0.43%, and the angles too.", "The integral of the spin density's size, which is 0.58 μB per atom, changes by −2.54% when squeezed and by +2.39% when stretched, so d ln m/d ln V is 1.23."]}, "run_times": {"this_property": ["r²SCAN relaxation in a fixed cell, 7 runs (20 atoms, 405 k-points, spin-polarised): from 50 s (3 steps) to 80 s (5 steps) on 16 vCPUs (AMD EPYC), summing to 7.6 min."]}}